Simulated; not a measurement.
{"formula": "NbO2", "space_group": "I4_1/a", "property": "relaxed structure and ground state", "method": {"name": "r²SCAN0", "program": "dft", "in_general": "The crystal is relaxed with density functional theory in a plane-wave PAW code, using r²SCAN0, a hybrid of r²SCAN with a quarter of exact exchange, with spin. DFT starts from a learned potential's guess (PET-MAD or PET-OMat) where that lies near the starting structure, and from the starting structure too where the guess goes far. A few collinear magnetic orders are tried wherever a moment survives, and the relaxation keeps the starting symmetry unless such an order lowers it. All this is at 0 K, for perfectly ordered crystals, without zero-point energy, spin–orbit coupling, a Hubbard U or long-range dispersion forces. Here r²SCAN relaxes each crystal first and searches its magnetic orders. r²SCAN0 then relaxes it again on a coarser k-mesh, and its energy is corrected to the usual mesh by the change that r²SCAN shows between the two. In HSE06, where we tested it, that leaves an error of about 2 meV per atom in an insulator, and up to 20 in a metal. Where both functionals give a crystal no moments and a gap of over 0.15 eV, and r²SCAN shows that the coarser mesh displaces its structure, that is corrected in the same way.", "caveats": ["Here k is in the reciprocal axes of the conventional cell. r²SCAN0 is meant for wide gaps. In our tests, those that it put under 5 eV were 0.8 eV too wide on average."]}, "values": {"volume_Å3_per_atom": 11.54, "density_g_per_cm3": 5.99, "formation_energy_eV_per_atom": -2.848, "band_gap_eV": 2.4, "least_direct_gap_eV": 2.48, "magnetic_order": "none"}, "structure": {"origin_choice": 2, "cell": {"a": 13.686, "c": 5.917}, "sites": [["Nb", "16f", 0.1145, 0.1251, 0.4733], ["Nb", "16f", 0.1249, 0.3856, 0.2204], ["O", "16f", 0.0127, 0.3745, -0.0047], ["O", "16f", 0.0252, 0.3753, 0.5002], ["O", "16f", 0.1251, 0.0247, 0.7505], ["O", "16f", 0.1248, 0.0131, 0.2547]], "relaxed_in": "r²SCAN0", "starting_structure": "a measured one from the Crystallography Open Database", "before_relaxation": {"space_group": "I4_1/a", "origin_choice": 2, "cell": {"a": 13.7, "c": 5.987}, "sites": [["Nb", "16f", 0.118, 0.125, 0.483], ["Nb", "16f", 0.125, 0.383, 0.234], ["O", "16f", 0.014, 0.37, 0.001], ["O", "16f", 0.029, 0.375, 0.501], ["O", "16f", 0.124, 0.03, 0.743], ["O", "16f", 0.132, 0.016, 0.253]]}}, "measured": ["Measured at an unlisted temperature: a = 13.700 Å and c = 5.987 Å (Arkiv foer Kemi 19, 435, 1962; COD 1538349). The relaxed volume is 1.4% smaller. In the measured cell, the relaxed fractional coordinates put every atom within 0.11 Å of its measured place."], "notes_on_the_results": {"notes": ["Relaxed NbO₂: space group I4_1/a, 48 atoms in the primitive cell, 11.54 Å³ per atom, 5.99 g/cm³", "Neighbours: Nb1 has 6 O at 1.92 to 2.14 Å and 1 Nb at 2.64 Å [NbO₆ octahedron, uneven bonds, angles 80 to 99°]. Nb2 has 6 O (1 at 1.91, 3 at 2.04 and 2 at 2.15 Å) and 1 Nb at 2.64 Å [NbO₆ octahedron, uneven bonds, angles 79 to 98°]. O1 has 3 Nb (1 at 2.01 and 2 at 2.04 Å). O2 has 3 Nb (1 at 1.92, 1 at 2.14 and 1 at 2.15 Å). O3 has 3 Nb (1 at 1.91, 1 at 2.14 and 1 at 2.15 Å). O4 has 3 Nb (1 at 2.01 and 2 at 2.04 Å).", "Formation energy: −2.848 eV per atom, from bcc Nb (space group Im-3m) and O₂ molecules.", "Magnetism: no moments. No lower state with moments came from a search in r²SCAN, or from a start with high spins in r²SCAN0.", "r²SCAN had relaxed the crystal to 11.76 Å³ per atom.", "Band gap (r²SCAN0): 2.40 eV, indirect, from a point near k = (1, 0, 0.33) to the zone-boundary point k = (1, 0, 0). The least direct gap is 2.48 eV, at the zone-boundary point k = (1, 0, 0). On this structure r²SCAN's gap is 0.67 eV, from a point near k = (0.01, 0.01, 0.55) to a point near k = (0.62, 0.05, 0), and its least direct gap is 0.73 eV. Here k is in the reciprocal axes of the conventional cell. r²SCAN0 is meant for wide gaps. In our tests, those that it put under 5 eV were 0.8 eV too wide on average."]}, "run_times": {"this_calculation": ["The learned potential PET-MAD, first guess at the structure, which DFT may not use (48 atoms): 16 s on 4 vCPUs (Intel Xeon).", "r²SCAN single point, 5 runs (48 atoms): from 18 s (96 k-points) to 1.7 min (24 k-points, spin-polarised, light settings) on 16 vCPUs, summing to 3.2 min.", "r²SCAN single point, 2 runs (48 atoms): 16 s (24 k-points, light settings) and 17 s (3×3×3 k-mesh) on 4 vCPUs (AMD EPYC).", "r²SCAN relaxation (48 atoms, 45 k-points, 7 steps): 54 s on 16 vCPUs (AMD EPYC).", "r²SCAN0 single point, 4 runs (48 atoms, 3×3×3 k-mesh): from 2.4 min to 7.4 min (spin-polarised) on 32 vCPUs, summing to 19 min.", "r²SCAN0 single point (48 atoms, 24 k-points): 4.6 min on 16 vCPUs (Intel Xeon).", "PBEsol+U single point, 2 runs (48 atoms, 3×3×3 k-mesh, spin-polarised): 44 s to 1.7 min each on 16 vCPUs (AMD EPYC).", "r²SCAN0 relaxation (48 atoms, 3×3×3 k-mesh, 9 steps): 30 min on 32 vCPUs (Intel Xeon).", "r²SCAN single point with band energies, 3 runs (48 atoms, 48 k-points): from 19 s (bands at 29 k-points) to 22 s (bands at 25 k-points) on 16 vCPUs (AMD EPYC), summing to 62 s.", "r²SCAN0 single point with band energies (48 atoms, 24 k-points, bands at 3 k-points): 4.4 min on 32 vCPUs (Intel Xeon).", "Together these used 32 vCPU-hours."]}}